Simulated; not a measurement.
{"formula": "VO2", "space_group": "C2/m", "property": "quasiparticle band gap", "method": {"name": "G₀W₀ from r²SCAN, without phonons or spin–orbit coupling, but for the values that name the coupling", "program": "VASP 6.6.1", "known_error": "In our tests on 16 magnetic insulators of 3d metals, G₀W₀ from r²SCAN missed the measured gap, mostly an optical one, by 0.35 eV on average and by 1.1 at worst, and was usually too narrow, but in one more, which r²SCAN leaves nearly without a gap, it was 2.3 eV too narrow. Our tests of G₀W₀ on magnets broadened the response by 0.4 eV, and not by 0.1 as here, and didn't use VASP's spectral method."}, "notes": ["The d orbitals of V are filled as in the ground state, but neither r²SCAN nor G₀W₀ has a U.", "The least direct gap is taken within one spin.", "VASP gives the quasiparticle levels, in the ground state's magnetic order, and our own scripts extrapolate them in k-points and basis and interpolate them between k-points.", "Coordinates of k are in the reciprocal axes of the conventional cell.", "The remaining notes are on the crystal's structure and ground state.", "A crystal with this formula and space group has been made, but this one began from another, predicted structure, and needn't have the same arrangement of atoms.", "r²SCAN+U can choose the wrong magnetic order, or give one to a crystal that really has none.", "A U can give moments to a compound with one d electron that really has none, as it does the metal SrVO₃, and VO₂, whose ions really pair."], "caution": "Some of these results are doubtful; see the notes after them.", "values": {"band_gap_eV": 0.56, "gap_type": "indirect", "valence_top_at": "zone-boundary point k = (1, 0, −0.5)", "conduction_bottom_at": "near k = (1, 0.1, 0)", "least_direct_gap_eV": 1.0, "least_direct_gap_at": "near k = (0, 0.3, 0)", "numerical_error_eV": 0.07, "band_gap_with_spin_orbit_eV": 0.56, "band_gap_in_r²SCAN_eV": 0.1, "distance_between_the_two_spins'_valence_tops_eV": 2.73, "distance_between_the_two_spins'_conduction_bottoms_eV": 0.45, "quasiparticle_weight_at_valence_top": 0.63, "quasiparticle_weight_at_conduction_bottom": 0.63}, "measured": ["Measured on VO2 (P21/c): band gap 0.7 eV (300 K).", "Measured on VO2 (phase not stated): band gap 0.6 eV (approximate value).", "Measured on VO2 (monoclinic M1, P21/c): band gap 0.7 eV (approximate, insulating phase below 68 C)."], "structure": {"cell": {"a": 10.151, "b": 3.831, "c": 3.633, "beta": 109.94}, "sites": [["V", "4i", 0.1346, 0, 0.3434], ["O", "4i", 0.0869, 0, 0.8354], ["O", "4i", 0.3286, 0, 0.5717]], "relaxed_in": "r²SCAN+U (U = 1 eV on V)", "starting_structure": "a calculated one from the Alexandria database"}, "ground_state": {"method": "r²SCAN+U", "program": "our DFT code", "energy_above_hull_meV_per_atom": 18, "band_gap_eV": 0.53, "magnetic_order": "ferromagnetic"}, "notes_on_the_results": {"notes": ["Both edges belong to the majority spin.", "The valence top of the majority spin lies 2.73 eV above the other spin's, and the conduction bottom of the majority spin lies 0.45 eV below the other spin's. The two bottoms lie 0.72 eV apart in r²SCAN+U and 0.61 eV apart in r²SCAN.", "By their charge within the atoms' spheres, at the nearest k-points that were calculated, the states at the top are 63% V d and 21% O p, and those at the bottom 73% V d and 12% O p. Those at the other spin's bottom are 74% V d. In these runs r²SCAN's own gap is 0.10 eV. The electrons' permittivity ε∞, in the RPA on r²SCAN's orbitals, is 8.3 on the finest mesh. The quasiparticles' weights Z are 0.63 at the top and 0.63 at the bottom.", "Convergence: meshes of 9 and 32 k-points, with the screening and the empty bands cut off at 100 eV, put the two edge states 0.62 eV apart. Extrapolating the mesh changes that by −0.01 eV, and extrapolating the basis by −0.05 eV. These steps are numerical, and only their sum is G₀W₀'s gap. The basis's effect was found on a coarse mesh, with cutoffs of up to 400 eV, and carried to these states by a fit on their orbitals. The gap's numerical error is about ±0.07 eV, mostly from the basis. The error of the conduction bottoms' distance is about ±0.08 eV.", "With spin–orbit coupling and the spins along c, the gap is 0.56 eV and the two spins' conduction bottoms lie 0.45 eV apart. The shifts are those of like states in self-consistent r²SCAN+U, at the edges' k-points and others near them in energy. That run has a U of 4 eV, starts from the collinear filling of the d orbitals, and tries no other.", "So narrow a gap in r²SCAN screens too strongly, and one step of GW from it is unreliable.", "The main G₀W₀ runs broaden the response by 0.1 eV, on 512 frequencies, and find the self-energy by VASP's spectral method, with their GW step on an unpatched build. Those for the basis's effect, of which only the differences are used, broaden it by 0.4 eV, on 128, without that method. The numerical error has no term for either broadening, which can leave the gap too wide where the starting gap is narrow.", "The numerical error leaves out that of the integral over frequency in the basis's runs, which is least accurate for empty d levels.", "The remaining notes are on the crystal's structure and ground state.", "The crystal lies 18 meV per atom above another structure of this formula, one from our own calculations in space group P2_1/c.", "Another structure of this formula, a measured one (COD 3000344) in space group P2_1/c, lies 9 meV per atom below the crystal.", "The gap depends on the magnetic order: on the k-points of the final runs in r²SCAN+U, an order with opposed spins at +10.1 meV per V has a gap about 0.5 eV wider than the given order's."]}, "run_times": {"this_property": ["Our DFT code, r²SCAN+U single point with band energies (6 atoms, 576 k-points, bands at 7 k-points, spin-polarised): 16 s on 4 vCPUs (AMD EPYC)."]}}